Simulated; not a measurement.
{"formula": "TiCoSn", "space_group": "F-43m", "property": "a calculation that gave no result", "of": "relaxed structure and ground state", "method": {"name": "r²SCAN", "program": "ABINIT 10.8.3", "in_general": "The crystal is relaxed with density functional theory in ABINIT, a plane-wave PAW code, using r²SCAN, a meta-GGA functional, with spin. DFT starts from a learned potential's guess (PET-MAD or PET-OMat) where that lies near the starting structure, and from the starting structure too where the guess goes far. A few collinear magnetic orders are tried wherever a moment survives, and the relaxation keeps the starting symmetry unless such an order lowers it. All this is at 0 K, for perfectly ordered crystals, without zero-point energy, spin–orbit coupling, a Hubbard U or long-range dispersion forces. ABINIT's PAW files are the JTH set, which was made with PBE."}, "notes": ["Its times may leave out other runs that it had begun."], "structure": {"relaxed_in": null, "starting_structure": "a calculated one from the Materials Project", "before_relaxation": {"space_group": "F-43m", "cell": {"a": 5.951}, "sites": [["Ti", "4a", 0, 0, 0], ["Co", "4c", 0.25, 0.25, 0.25], ["Sn", "4b", 0.5, 0.5, 0.5]]}}, "notes_on_the_results": {"notes": ["The electrons settled in another state when the bands were calculated."]}, "run_times": {"this_calculation": ["The learned potential PET-OMat, first guess at the structure, which DFT may not use (3 atoms): 9 s on 4 vCPUs (AMD EPYC).", "ABINIT, r²SCAN single point, 15 runs (light settings): from 38 s (3 atoms, 432 k-points) to 77 min (6 atoms, 256 k-points, spin-polarised) on 16 vCPUs, summing to 4.5 h.", "The learned potential PET-OMat, finite-difference Hessian to precondition DFT's relaxation, 9 runs (3 atoms): 6 to 10 s each on 4 vCPUs (AMD EPYC), summing to 79 s.", "ABINIT, r²SCAN relaxation, 9 runs (3 atoms): from 93 s (13×13×13 k-mesh, 1 step) to 9.1 min (13×13×13 k-mesh, spin-polarised, 2 steps) on 16 vCPUs, summing to 44 min.", "ABINIT, r²SCAN single point, with its SCF unconverged, 2 runs (12 atoms, 128 k-points, spin-polarised, light settings): 4.4 to 4.9 h each on 16 vCPUs (Intel Xeon).", "ABINIT, check of an input that wasn't run, unfinished: 2 s on 16 vCPUs (AMD EPYC).", "ABINIT, r²SCAN single point with band energies, 3 runs (3 atoms, 13×13×13 k-mesh, spin-polarised): from 4.0 min (bands at 83 k-points) to 7.0 min (bands at 122 k-points) on 16 vCPUs (Intel Xeon), summing to 16 min.", "Together these used 237 vCPU-hours."]}}